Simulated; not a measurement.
{"material": "amorphous SiO₂/largely crystalline HfO₂ with an oxide layer of 75% Ac and 25% Lu", "family": "dipole layers between amorphous silica and largely crystalline hafnia", "design": {"dopant": "Ac", "codopant": "Lu", "share": 25}, "added_cations_1e14_per_cm2": {"Ac": 5.44, "Lu": 1.81}, "method": "Learned potentials made this structure. NEP89 quenched the two films, and PET-MAD relaxed them, and then, with every mass set to 25 u, melted the middle of the stack at 5000 K, held it at 3200 K for 4.5 ps, cooled it to 1400 K in 9 ps and then to 100 K, and relaxed it. r²SCAN at 500 eV (PAW, Γ point, dipole correction) then relaxed it for up to 12 steps, towards 0.12 eV/Å. Atoms tagged 0 stayed where the potentials put them, and those tagged 2 moved as one body. The undoped stacks' and crystalline oxides' values were calculated beforehand in the DFT code, with the same PAW files. A threshold shift is the vacuum step of a blank, which is the same stack with a layer of HfO₂, less this stack's.", "check_against_measurements": "This method missed its check: for six elements, differences between mean shifts were 0.32 V off, where 0.25 was allowed and predicting no change gives 0.44. That supports a large change's direction, and not its size. The other quantities are unchecked. No measured shift was compared for Ac. No measured shift was compared for Lu.", "limits": "There is no silicon channel, gate metal or fixed charge, and the layer was put at the interface by hand. The potentials have no explicit long-range electrostatics. PET-MAD's energies favour large dipoles more than r²SCAN's do, so it probably exaggerates differences between layers. The slab's free faces can set its gap. The melt's height is fixed by an assumed volume for each oxide, which the added thickness mostly repeats.", "note": "This is one small glass. Its step scatters from glass to glass by 0.6 to 1.2 V, depending on the layer, so only the mean of many is a prediction. A state's shares are as the DFT code divides it among the atoms, and another division would give other shares.", "zero_of_the_shifts": "The blank only adds HfO₂ to HfO₂, which should shift nothing, yet its vacuum step lies 0.26 ± 0.05 V from that of the stack with no layer, for an unknown cause. So the zero of these shifts is unsure by about that much, and those from the blank were mostly more negative than the measured ones.", "threshold_shift_of_all_cells_V": {"mean": -0.499, "standard_error": 0.071, "cells": 128, "mean_from_the_stack_with_no_layer": -0.234}, "r2SCAN": {"vacuum_step_hafnia_less_silica_eV": 0.705, "slab_gap_eV": 3.379, "highest_filled_state_shares": {"Si": 0.0, "O": 0.95, "Hf": 0.05, "Ac": 0.0, "Lu": 0.0}, "lowest_empty_state_shares": {"Si": 0.22, "O": 0.72, "Hf": 0.01, "Ac": 0.05, "Lu": 0.0}, "threshold_shift_V": -1.666, "largest_force_left_eV_per_angstrom": 0.119, "dopants": {"Ac": {"effective_coordination_number": 5.98, "oxygen_bond_angstrom": 2.561, "share_of_its_oxygens_on_Si": 0.46, "share_of_its_oxygens_on_Hf": 0.64}, "Lu": {"effective_coordination_number": 4.84, "oxygen_bond_angstrom": 2.212, "share_of_its_oxygens_on_Si": 0.36, "share_of_its_oxygens_on_Hf": 0.64}}, "Si_O_Si_bridges": 41, "oxygens_on_one_Si": 14, "O_O_bonds": 0}, "structure_from_the_learned_potentials": {"cell_angstrom": [10.5, 10.5, 30.0], "elements": "Si O Si O O Si Si O Si O O O O Si O Si O O O O Si O Si O O Si Si Si O O O O Si O O Si O O O Si O O O Si O Si O O O O O O O Si Si O O O O O O O Si Si Si O Si O O Si O O Hf Hf Hf Hf Hf O O O Hf Hf O Hf Hf O O O O O O Hf O O O O O O Hf Hf O Hf O O O O O O Hf O O O Hf O Hf O Hf Hf O O O O O Hf O Hf O O O O O Hf Hf O Hf Hf O O O O O O O O Ac Ac Ac Lu O O Ac O Ac O O O Lu O O O O Ac O O", "tags": "11110010100100000000010111100001010100101010001010110011000111111111001122212222211122112112121211111212111212122212112122121212122112212111212211111111111111111111", "positions_angstrom": [[7.193, 4.781, 9.267], [6.582, 0.687, 13.759], [0.795, 1.933, 11.417], [8.718, 7.212, 14.522], [0.617, 8.298, 5.92], [5.634, 7.336, 8.601], [4.903, 3.236, 10.912], [6.863, 6.361, 9.051], [8.098, 8.637, 14.003], [8.092, 10.269, 7.997], [0.619, 5.64, 6.056], [4.776, 7.94, 9.857], [3.835, 1.949, 5.43], [0.667, 4.243, 6.886], [4.625, 6.351, 7.775], [8.202, 0.136, 6.402], [4.425, 3.103, 7.672], [7.179, 9.641, 5.59], [0.771, 4.534, 8.485], [8.822, 2.155, 8.631], [4.677, 1.736, 8.51], [5.99, 4.002, 10.002], [8.435, 2.931, 7.264], [2.327, 8.894, 10.115], [5.555, 2.207, 11.989], [3.811, 5.7, 12.653], [3.015, 9.73, 15.006], [1.352, 7.004, 6.516], [7.817, 1.752, 6.279], [5.42, 7.312, 5.429], [9.778, 3.491, 6.564], [10.255, 9.377, 10.419], [3.579, 0.453, 6.073], [7.832, 2.867, 13.4], [2.006, 3.444, 6.454], [3.265, 7.568, 10.38], [9.753, 10.49, 5.922], [1.272, 7.04, 8.15], [2.7, 6.141, 9.876], [5.799, 8.831, 5.995], [3.549, 7.236, 11.963], [2.869, 7.014, 5.968], [1.921, 2.287, 12.453], [7.788, 0.97, 9.045], [6.238, 1.427, 8.834], [0.658, 9.84, 6.418], [8.458, 4.703, 10.247], [2.009, 0.063, 5.863], [0.232, 5.928, 10.566], [0.725, 9.852, 8.027], [8.034, 0.36, 10.556], [4.104, 8.557, 14.643], [3.978, 0.544, 7.651], [3.627, 3.347, 6.276], [9.772, 4.715, 11.2], [1.286, 0.932, 10.165], [5.976, 8.555, 7.588], [4.214, 4.76, 5.677], [7.401, 4.099, 7.787], [2.468, 5.325, 13.44], [6.642, 8.373, 13.425], [4.065, 2.169, 9.976], [6.321, 2.261, 13.472], [1.204, 5.878, 9.278], [9.292, 10.216, 11.406], [4.123, 4.446, 11.656], [1.079, 9.9, 9.618], [5.411, 3.162, 14.433], [4.566, 9.791, 5.512], [4.319, 6.324, 6.172], [10.088, 0.965, 12.135], [0.006, 3.274, 10.952], [6.844, 4.421, 23.04], [9.432, 2.668, 24.138], [4.181, 9.67, 24.131], [1.851, 5.516, 17.133], [9.434, 9.667, 24.136], [8.285, 0.921, 24.564], [5.435, 6.168, 22.555], [2.713, 6.17, 22.75], [1.598, 4.421, 23.042], [7.216, 9.726, 20.272], [9.175, 0.054, 20.447], [2.269, 3.041, 19.733], [9.431, 6.166, 24.137], [5.475, 4.423, 24.514], [1.378, 7.895, 20.972], [3.998, 4.143, 19.986], [0.225, 7.923, 24.504], [1.414, 3.431, 17.915], [0.246, 1.946, 15.296], [1.598, 7.921, 23.034], [1.672, 5.986, 19.005], [8.283, 4.421, 24.566], [3.509, 4.969, 16.084], [0.224, 4.416, 24.512], [7.637, 9.962, 18.314], [5.251, 9.201, 19.393], [4.472, 6.715, 15.591], [1.547, 8.759, 17.136], [3.838, 1.587, 19.628], [6.847, 7.916, 23.036], [6.503, 2.919, 18.646], [2.711, 2.673, 22.754], [6.628, 1.066, 20.852], [8.451, 9.668, 15.202], [8.688, 4.706, 16.959], [0.186, 2.663, 22.556], [5.439, 2.791, 20.412], [7.965, 6.166, 22.744], [6.907, 7.91, 20.96], [5.432, 2.679, 22.555], [6.848, 0.92, 23.036], [2.71, 9.671, 22.743], [4.06, 10.445, 18.486], [5.474, 0.922, 24.503], [10.063, 3.126, 16.779], [7.267, 1.324, 17.611], [8.285, 7.913, 24.564], [10.399, 9.443, 17.963], [7.96, 2.672, 22.749], [3.034, 7.924, 24.561], [1.54, 9.01, 14.997], [4.181, 2.672, 24.14], [3.099, 7.316, 17.026], [1.595, 0.92, 23.036], [2.254, 9.476, 18.95], [3.034, 0.919, 24.562], [9.099, 2.403, 18.509], [0.183, 9.672, 22.55], [5.475, 7.921, 24.507], [0.343, 9.404, 20.016], [7.838, 4.495, 18.914], [3.034, 4.424, 24.571], [4.183, 6.171, 24.14], [0.31, 6.142, 20.438], [5.434, 9.666, 22.548], [1.142, 1.41, 20.42], [6.7, 4.332, 20.822], [1.397, 4.311, 20.973], [0.19, 6.166, 22.557], [9.427, 4.628, 20.063], [0.225, 0.916, 24.51], [7.957, 9.668, 22.754], [7.38, 5.003, 14.623], [5.09, 9.802, 12.615], [2.654, 2.927, 14.57], [9.658, 2.164, 20.622], [0.684, 4.596, 15.65], [8.913, 9.295, 12.671], [8.518, 7.804, 17.385], [5.416, 0.81, 17.29], [0.515, 6.596, 14.088], [3.376, 0.426, 14.007], [0.495, 7.041, 16.593], [8.223, 2.11, 16.058], [8.983, 1.135, 14.347], [6.289, 6.616, 16.125], [6.964, 6.224, 18.729], [9.674, 7.686, 19.685], [5.011, 5.935, 13.71], [5.048, 6.66, 20.088], [9.526, 5.148, 12.726], [3.036, 10.19, 16.585]]}, "structure_after_r2SCAN": {"cell_angstrom": [10.5, 10.5, 30.0], "elements": "Si O Si O O Si Si O Si O O O O Si O Si O O O O Si O Si O O Si Si Si O O O O Si O O Si O O O Si O O O Si O Si O O O O O O O Si Si O O O O O O O Si Si Si O Si O O Si O O Hf Hf Hf Hf Hf O O O Hf Hf O Hf Hf O O O O O O Hf O O O O O O Hf Hf O Hf O O O O O O Hf O O O Hf O Hf O Hf Hf O O O O O Hf O Hf O O O O O Hf Hf O Hf Hf O O O O O O O O Ac Ac Ac Lu O O Ac O Ac O O O Lu O O O O Ac O O", "tags": "11110010100100000000010111100001010100101010001010110011000111111111001122212222211122112112121211111212111212122212112122121212122112212111212211111111111111111111", "positions_angstrom": [[7.172, 4.775, 9.268], [6.548, 0.697, 13.701], [0.777, 1.934, 11.4], [8.64, 7.226, 14.467], [0.617, 8.298, 5.92], [5.634, 7.336, 8.601], [4.857, 3.249, 10.887], [6.863, 6.361, 9.051], [8.01, 8.633, 13.926], [8.092, 10.269, 7.997], [0.619, 5.64, 6.056], [4.755, 7.934, 9.835], [3.835, 1.949, 5.43], [0.667, 4.243, 6.886], [4.625, 6.351, 7.775], [8.202, 0.136, 6.402], [4.425, 3.103, 7.672], [7.179, 9.641, 5.59], [0.771, 4.534, 8.485], [8.822, 2.155, 8.631], [4.677, 1.736, 8.51], [5.946, 4.013, 9.961], [8.435, 2.931, 7.264], [2.314, 8.876, 10.079], [5.545, 2.213, 11.913], [3.73, 5.68, 12.638], [2.907, 9.751, 14.934], [1.352, 7.004, 6.516], [7.817, 1.752, 6.279], [5.42, 7.312, 5.429], [9.778, 3.491, 6.564], [10.248, 9.358, 10.404], [3.579, 0.453, 6.073], [7.808, 2.859, 13.306], [2.006, 3.444, 6.454], [3.244, 7.546, 10.362], [9.753, 10.49, 5.922], [1.272, 7.04, 8.15], [2.708, 6.115, 9.831], [5.799, 8.831, 5.995], [3.477, 7.221, 11.937], [2.869, 7.014, 5.968], [1.907, 2.322, 12.404], [7.788, 0.97, 9.045], [6.238, 1.427, 8.834], [0.658, 9.84, 6.418], [8.446, 4.685, 10.214], [2.009, 0.063, 5.863], [0.218, 5.919, 10.556], [0.725, 9.852, 8.027], [8.035, 0.349, 10.534], [3.995, 8.57, 14.589], [3.978, 0.544, 7.651], [3.627, 3.347, 6.276], [9.75, 4.691, 11.187], [1.276, 0.925, 10.146], [5.976, 8.555, 7.588], [4.214, 4.76, 5.677], [7.401, 4.099, 7.787], [2.369, 5.285, 13.368], [6.585, 8.351, 13.29], [4.031, 2.17, 9.943], [6.297, 2.264, 13.402], [1.197, 5.874, 9.283], [9.285, 10.203, 11.396], [4.082, 4.469, 11.596], [1.069, 9.896, 9.622], [5.381, 3.171, 14.349], [4.566, 9.791, 5.512], [4.319, 6.324, 6.172], [10.08, 0.955, 12.102], [-0.026, 3.258, 10.902], [6.644, 4.543, 22.937], [9.232, 2.79, 24.035], [3.982, 9.792, 24.028], [1.737, 5.568, 17.089], [9.234, 9.79, 24.033], [8.085, 1.044, 24.461], [5.235, 6.291, 22.452], [2.514, 6.292, 22.648], [1.398, 4.543, 22.939], [7.046, 9.824, 20.175], [9.011, 0.137, 20.335], [2.108, 3.107, 19.71], [9.231, 6.289, 24.034], [5.276, 4.546, 24.412], [1.182, 8.013, 20.881], [3.82, 4.223, 19.909], [0.025, 8.045, 24.401], [1.262, 3.496, 17.904], [0.147, 1.968, 15.299], [1.398, 8.043, 22.931], [1.511, 6.115, 18.934], [8.084, 4.543, 24.463], [3.399, 4.996, 16.057], [0.025, 4.538, 24.409], [7.491, 10.07, 18.219], [5.11, 9.32, 19.299], [4.371, 6.74, 15.554], [1.439, 8.8, 17.066], [3.683, 1.665, 19.573], [6.647, 8.038, 22.933], [6.339, 3.043, 18.539], [2.511, 2.795, 22.651], [6.492, 1.188, 20.745], [8.33, 9.68, 15.12], [8.546, 4.764, 16.9], [-0.013, 2.785, 22.453], [5.28, 2.893, 20.298], [7.766, 6.289, 22.641], [6.738, 8.023, 20.879], [5.232, 2.801, 22.452], [6.648, 1.043, 22.933], [2.511, 9.794, 22.64], [3.904, 10.54, 18.414], [5.274, 1.044, 24.4], [9.942, 3.191, 16.738], [7.122, 1.428, 17.545], [8.085, 8.036, 24.461], [10.283, 9.53, 17.834], [7.76, 2.795, 22.646], [2.835, 8.047, 24.458], [1.432, 9.041, 14.908], [3.982, 2.794, 24.038], [3.016, 7.361, 16.992], [1.396, 1.043, 22.934], [2.111, 9.568, 18.871], [2.834, 1.041, 24.459], [8.947, 2.477, 18.448], [-0.016, 9.794, 22.448], [5.275, 8.043, 24.404], [0.175, 9.504, 19.891], [7.674, 4.616, 18.842], [2.834, 4.546, 24.468], [3.983, 6.293, 24.037], [0.128, 6.26, 20.342], [5.234, 9.789, 22.445], [0.972, 1.478, 20.399], [6.51, 4.456, 20.719], [1.217, 4.423, 20.877], [-0.01, 6.288, 22.454], [9.253, 4.743, 19.994], [0.025, 1.038, 24.407], [7.758, 9.79, 22.651], [7.303, 4.998, 14.597], [4.997, 9.819, 12.598], [2.573, 2.927, 14.614], [9.463, 2.233, 20.544], [0.582, 4.623, 15.626], [8.901, 9.262, 12.627], [8.374, 7.892, 17.242], [5.266, 0.922, 17.233], [0.449, 6.654, 14.025], [3.275, 0.447, 13.942], [0.4, 7.09, 16.517], [8.1, 2.176, 15.983], [8.906, 1.151, 14.323], [6.188, 6.694, 16.05], [6.834, 6.338, 18.637], [9.51, 7.788, 19.56], [4.916, 5.925, 13.691], [4.875, 6.736, 19.993], [9.473, 5.125, 12.692], [2.925, 10.233, 16.503]]}, "run_times": ["melt and quench of 2 cells with the learned potential PET-MAD, 64 runs (164 atoms): 3,224 to 7,169 s each on 4 vCPUs (AMD EPYC, Intel Xeon).", "r²SCAN relaxation, 128 runs (164 atoms): 343 to 2,541 s each on 16 vCPUs (AMD EPYC, Intel Xeon).", "HSE06 single point, 4 runs (164 atoms): 760 to 2,092 s each on 16 vCPUs (AMD EPYC, Intel Xeon)."]}